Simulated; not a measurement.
{"formula": "V2RuPt", "space_group": "C2/m", "property": "magnetic ground state among collinear orders", "method": {"name": "r²SCAN", "program": "dft", "known_error": "On metals of V to Ni other than oxides and halides in our tests, it told rightly whether a magnet has a net moment or is an antiferromagnet in 82 of 96, made strong magnets' net moments 14% too large on average, and gave moments to 13 of 22 that have no magnetic order. Its competing phases and elements may have used any of our builds. Put on one zero, their energies agreed within 0.13 meV per atom in nine of ten, but about one magnetic run in fifty ended in another state."}, "notes": ["The moments are spins alone, and a site's is that within a sphere whose radius is about 0.4 of its atom's shortest bond.", "The values with spin–orbit coupling rest on a further run, with no atom moved and the spins started along c. All the others leave it out.", "Plain r²SCAN's moments in the antiferromagnetic metals that we tested were about right where the measured ones are large, but 1 to 2 μB too high where those are about 2 μB or less. Plain r²SCAN also gives moments, small or large, to many metals that have no magnetic order."], "caution": "Some of these results are doubtful; see the notes after them.", "structure": {"cell": {"a": 8.889, "b": 5.648, "c": 4.416, "beta": 98.21}, "sites": [["V", "8j", 0.1001, 0.2412, 0.2045], ["Ru", "4i", 0.1417, 0, 0.7222], ["Pt", "4i", 0.3572, 0, 0.289]], "relaxed_in": "r²SCAN", "starting_structure": "a calculated one from the Alexandria database"}, "values": {"magnetic_order": "antiferromagnetic", "kind_of_order_is_decided_in_this_method": false, "net_moment_μB_per_formula_unit": 0.0, "site_moments_μB": {"V": [0.38, -0.38], "Ru": [0.03, -0.03]}, "with_spin_orbit": {"sizes_of_spin_moments_μB": {"V": 0.4}}, "without_it_on_the_same_k_points": {"sizes_of_spin_moments_μB": {"V": 0.41}}, "list_of_orders": [{"order": "the ground state's order (spins opposed in all of the V–V pairs at 2.33 Å, all at 3.36 Å and none at 3.43 Å)", "energy_meV_per_magnetic_atom": -1.3}, {"order": "spins opposed in all of the V–V pairs at 2.33 Å, none at 3.36 Å and all at 3.43 Å (0.3 μB on V)", "energy_meV_per_magnetic_atom": -0.5}, {"order": "spins opposed in all of the V–V pairs at 2.33 Å, all at 3.36 Å and all at 3.43 Å (0.2 μB on V)", "energy_meV_per_magnetic_atom": -0.5}, {"order": "no moments", "energy_meV_per_magnetic_atom": 0}]}, "ground_state": {"method": "r²SCAN", "program": "dft", "energy_above_hull_meV_per_atom": 39}, "notes_on_the_results": {"notes": ["By their coarse meshes of k-points, the list's energies can be several meV off.", "The magnetic order is undecided, since the lowest states are too close to rank with confidence. The values are for one of them. Spins are opposed in all of the V–V pairs at 2.35 Å and in none at 2.72 Å. The spins form alternating (101) layers, 1.9 Å apart. DFT often gives a metal weak moments that the real one lacks, so this one's may not be real.", "This is the lowest state found from 19 collinear starts. The list's distances and energies, per V, are from rougher runs with fewer k-points, on the structure relaxed from parallel spins. With the two compared states relaxed and with the full k-points, this state lies 2.2 meV per V below the state without moments."]}}